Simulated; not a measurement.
{"formula": "Ge", "space_group": "Fd-3m", "property": "a dopant's or impurity's charge states, levels and formation energy", "of": {"defect": "interstitial C"}, "series": ["Guests between the atoms in Ge (Fd-3m)", "C between the atoms in different crystals"], "results": {"r²SCAN": {"method": {"name": "r²SCAN supercell at one k-point, searched from several starting structures in PBEsol, with more supplied afterwards, corrected for its size, and set against HSE06's band edges, with the energies of the states that are stable or nearly so from a larger supercell of 128 atoms at four k-points", "program": "VASP 6.6.1 for the supercells and the alignment of the band edges, and our DFT code for the host's permittivities, gap in HSE06 and competing phases, with our own scripts for the search, the relaxations and the size correction", "known_error": "As it's run here, against 10 measured levels of interstitials (all in Si or Ge), this method was 0.08 eV off on average, or 7% of the gap (18% at worst), where guessing mid-gap is 27% off. Any that it didn't find in the gap (2) count as at its edge. That passed our mark. For impurities of all sorts it missed our pass mark in Ge, since it lacked over a fifth of the levels and it often mistook the change from one guest to another: 29 levels were 24% of the gap off on average, and mostly too high. The tests of the method as it's run here weren't blind: the calculation, and our rules for which values count, were refined after results on those cases had been seen, though nothing was fitted to them. Formation energies were checked only for 8 interstitial 3d metals in Si, and were 0.43 eV (16%) from measured ones on average, and mostly too low.", "formation_energies": "They are VASP's, all lowered by 0.07 eV, which is our DFT code's difference from it on single points at a charge of 0, each with its own elements. That is because VASP's PAW files here are lighter."}, "values": {"host_band_gap_in_HSE06_eV": 0.76, "stable_charges": [1, 0, -1], "transition_levels": [{"charges": "+1/0", "above_valence_band_eV": 0.35, "below_conduction_band_eV": 0.41}, {"charges": "0/-1", "above_valence_band_eV": 0.43, "below_conduction_band_eV": 0.32}], "formation_energy_with_fermi_level_at_valence_band_top_eV": {"+2": 5.29, "+1": 4.44, "0": 4.79, "-1": 5.23, "-2": 6.18}, "formation_energy_with_fermi_level_in_mid_gap_eV": 4.79, "growth_for_these_energies": {"favours_the_defect": "most", "chemical_potentials_from_elements_at_0_K_eV": {"C": 0.0}, "in_equilibrium_with": ["elemental C"]}, "unpaired_electrons": {"+1": 1, "0": 0, "-1": 1}, "capture_of_a_carrier": {"check_of_the_relaxation_energy": {"method": "r²SCAN in VASP, on its own structures, corrected for each cell's size", "in_the_first_supercell_at_one_k_point_eV": 0.18, "in_128_atoms_with_four_k_points_eV": 0.11, "note": "With those four the defect's level is a partly filled band, which can hide a real Jahn–Teller distortion, so that cell's value may itself be too low."}, "doubt": "In r²SCAN a larger supercell with four k-points makes the relaxation energy 39% lower. With those four the defect's level is a partly filled band, which can hide a real Jahn–Teller distortion, so that cell's value may itself be too low. Neither cell's value is known to be right. This capture's own is the first cell's, so it and the distance, Huang–Rhys factor, barrier and emission that go with it can't be trusted. The zero-phonon line doesn't depend on it.", "charge_before": 1, "captures": "electron", "zero_phonon_line_eV": 0.41, "relaxation_energy_eV": 0.18, "mean_phonon_energy_meV": 27, "huang_rhys_factor": null, "classical_barrier_to_nonradiative_capture_eV": null, "emission_peak_if_radiative_eV": null, "emission_width_at_300_K_eV": null}}, "bader_charges": {"method": "Bader's partition of r²SCAN's density in our DFT code, on VASP's structures and spins, in units of e. They are usually much smaller than formal charges.", "by_the_cell's_charge": {"+1": {"guest": -1.3, "nearest_neighbours": [{"element": "Ge", "count": 3, "mean_charge": 0.45, "in_the_perfect_crystal": 0.0}]}, "0": {"guest": -1.42, "nearest_neighbours": [{"element": "Ge", "count": 3, "mean_charge": 0.44, "in_the_perfect_crystal": 0.0}]}, "−1": {"guest": -1.31, "nearest_neighbours": [{"element": "Ge", "count": 3, "mean_charge": 0.4, "in_the_perfect_crystal": 0.0}]}}}, "second_code": {"method": "Our DFT code repeated the stable states in r²SCAN as single points on VASP's structures and spins, with its own PAW files and its own energies of the elements. It then searched each for a lower electronic state, with the spin free and the atoms held. The structures, the band edges, any change in a larger supercell and any hydrogen-like estimate are taken from the first calculation, so those aren't checked.", "levels_above_valence_band": {"(+1/0)": {"VASP_eV": 0.35, "dft_eV": 0.34, "difference_as_percent_of_the_gap": -1.6}, "(0/−1)": {"VASP_eV": 0.43, "dft_eV": 0.43, "difference_as_percent_of_the_gap": -1.2}}, "formation_energy_from_the_elements_in_mid_gap": {"VASP_eV": 4.87, "dft_eV": 4.79, "difference_as_percent": -1.5}, "search_by_charge": {"+1": "It found no state more than 0.05 eV lower.", "0": "It found no state more than 0.05 eV lower.", "−1": "It found no state more than 0.05 eV lower."}}, "g0w0": {"method": "Our DFT code ran G₀W₀ from r²SCAN, without spin–orbit coupling, on the host's own cell, with a k-mesh of 4×4×4, and on the defect's closed shells, with the supercell's 54 sites and one k-point. A closed shell's quasiparticle gives the level with the atoms held, and our own code corrects that for the cell's size, taking its charge as a point. VASP's energy of the relaxation that follows is added where an electron leaves, and subtracted where one arrives. A level that takes several electrons at once is the mean of its steps. These levels weren't converged in the cell's size or checked against measurements, and a d or f level can depend strongly on the functional from which G₀W₀ starts.", "host's_gap_eV": 0.74, "levels": {"(0/−1)": {"r²SCAN's_level_as_percent_of_HSE06's_gap": 57, "G₀W₀'s_level_above_its_valence_band_eV": 0.52, "as_percent_of_its_gap": 70, "steps": [{"from_charge": 0, "to_charge": -1, "G₀W₀'s_level_with_the_atoms_held_eV": 1.17, "r²SCAN's_relaxation_energy_eV": 0.57, "change_in_a_larger_supercell_eV": -0.07}]}}}}, "HSE06": {"method": {"name": "HSE06 supercell at one k-point, with the atoms relaxed from where r²SCAN left them after a search in PBEsol, and from the structures that were supplied afterwards, and corrected for its size, with r²SCAN's changes of energy in a larger supercell of 128 atoms at four k-points", "program": "Our DFT code, after the semilocal runs in VASP 6.6.1, with our own scripts for the search, the relaxations and the size correction", "known_error": "As it's run here, against 9 measured levels of interstitials (all in Si or Ge), this method was 0.13 eV off on average, or 12% of the gap (28% at worst), where guessing mid-gap is 26% off. Any that it didn't find in the gap (2) count as at its edge. That missed our pass mark, since it lacked over a fifth of the levels. It gave no value for 1 more. For impurities of all sorts it missed our pass mark in Ge, since it lacked over a fifth of the levels and it often mistook the change from one guest to another: 30 levels were 24% of the gap off on average, and mostly too high. The tests of the method as it's run here weren't blind: the calculation, and our rules for which values count, were refined after results on those cases had been seen, though nothing was fitted to them."}, "values": {"host_band_gap_eV": 0.76, "stable_charges": [1, 0, -1], "transition_levels": [{"charges": "+1/0", "above_valence_band_eV": 0.35, "below_conduction_band_eV": 0.41}, {"charges": "0/-1", "above_valence_band_eV": 0.51, "below_conduction_band_eV": 0.25}], "capture_of_a_carrier": {"check_of_the_relaxation_energy": {"method": "r²SCAN in VASP, on its own structures, corrected for each cell's size", "in_the_first_supercell_at_one_k_point_eV": 0.18, "in_128_atoms_with_four_k_points_eV": 0.11, "note": "With those four the defect's level is a partly filled band, which can hide a real Jahn–Teller distortion, so that cell's value may itself be too low."}, "doubt": "In r²SCAN a larger supercell with four k-points makes the relaxation energy 39% lower. With those four the defect's level is a partly filled band, which can hide a real Jahn–Teller distortion, so that cell's value may itself be too low. Neither cell's value is known to be right. This capture's own is the first cell's, so it and the distance, Huang–Rhys factor, barrier and emission that go with it can't be trusted. The zero-phonon line doesn't depend on it.", "charge_before": 1, "captures": "electron", "zero_phonon_line_eV": 0.41, "relaxation_energy_eV": 0.19, "mean_phonon_energy_meV": 31, "huang_rhys_factor": null, "classical_barrier_to_nonradiative_capture_eV": null, "emission_peak_if_radiative_eV": null, "emission_width_at_300_K_eV": null}}}, "DD-RSH-CAM": {"method": {"name": "DD-RSH-CAM supercell at one k-point, with the atoms relaxed from where r²SCAN left them after a search in PBEsol, and from the structures that were supplied afterwards, and corrected for its size, with r²SCAN's changes of energy in a larger supercell of 128 atoms at four k-points", "program": "Our DFT code, after the semilocal runs in VASP 6.6.1, with our own scripts for the search, the relaxations and the size correction", "known_error": "As it's run here, against 9 measured levels of interstitials (all in Si or Ge), this method was 0.23 eV off on average, or 20% of the gap (54% at worst), and mostly too high, where guessing mid-gap is 26% off. Any that it didn't find in the gap (2) count as at its edge. That missed our pass mark, since it lacked over a fifth of the levels. It gave no value for 1 more. For impurities of all sorts it missed our pass mark in Ge, since it lacked over a fifth of the levels and it often mistook the change from one guest to another: 30 levels were 23% of the gap off on average, and mostly too high. The tests of the method as it's run here weren't blind: the calculation, and our rules for which values count, were refined after results on those cases had been seen, though nothing was fitted to them."}, "values": {"host_band_gap_eV": 0.71, "stable_charges": [1, 0, -1], "transition_levels": [{"charges": "+1/0", "above_valence_band_eV": 0.27, "below_conduction_band_eV": 0.44}, {"charges": "0/-1", "above_valence_band_eV": 0.41, "below_conduction_band_eV": 0.31}], "capture_of_a_carrier": {"check_of_the_relaxation_energy": {"method": "r²SCAN in VASP, on its own structures, corrected for each cell's size", "in_the_first_supercell_at_one_k_point_eV": 0.4, "in_128_atoms_with_four_k_points_eV": 0.43}, "charge_before": -1, "captures": "hole", "zero_phonon_line_eV": 0.41, "relaxation_energy_eV": 0.44, "mean_phonon_energy_meV": null, "huang_rhys_factor": null, "classical_barrier_to_nonradiative_capture_eV": null, "emission_peak_if_radiative_eV": null, "emission_width_at_300_K_eV": null}}}}, "agreement": "The functionals r²SCAN, HSE06 and DD-RSH-CAM agree that this defect can turn positive (a donor level) or negative (an acceptor level), and that it is stable at a charge of +1, 0 and −1. A level counts here however deep it is, and needn't dope the crystal. Of the levels that can be compared, (0/−1) differs most: r²SCAN, HSE06 and DD-RSH-CAM put it 57%, 67% and 58% of the way up their gaps, and differ by 10% of the gap. These results aren't independent: they share the structures that were supplied, the hybrids otherwise start from r²SCAN's structures and spins, or from each other's, and try no other charge, and r²SCAN takes HSE06's band edges.", "formation_energy_from_the_elements_in_mid_gap": {"about": "The guest comes from its element at 0 K, and any atom that it replaces returns to its own, so no compound limits their chemical potentials. The Fermi level is in the middle of HSE06's gap, and each method has its own lowest charge there. The elements have r²SCAN's structures and magnetic orders in each method, but for weak moments and moves worth under 0.05 eV, and any change that r²SCAN found in a larger supercell is added in each. Unless it's noted otherwise, the r²SCAN and rev-vdW-DF2 values are VASP's, shifted by our DFT code's difference from it on single points in r²SCAN. The HSE06 value comes from the same code and supercells as its levels, with no dispersion forces. The rev-vdW-DF2 value comes from single points in VASP on r²SCAN's structures and spins, at each charge within 0.5 eV of the lowest in r²SCAN. HSE06's and rev-vdW-DF2's formation energies haven't been checked against measurements.", "r²SCAN": {"program": "VASP, shifted towards our DFT code", "charge": 0, "energy_eV": 4.79}, "HSE06": {"program": "our DFT code", "charge": 0, "energy_eV": 4.99, "by_charge_with_fermi_level_at_valence_band_top_eV": {"+1": 4.64, "0": 4.99, "−1": 5.49}}, "rev-vdW-DF2": {"program": "VASP, shifted towards our DFT code", "charge": 0, "energy_eV": 4.58}, "agreement": {"on_the_sign": "they agree", "spread_eV": 0.41, "spread_as_percent_of_the_mean_size": 9}}, "explaining_quantities": {"about": "These are for the first supercell, and the charges that came out stable, except those whose energy is only an estimate. Each functional relaxes from the last one's structure, and stops once it's predicted to gain under 8 meV more (16 in r²SCAN, after its first step), so distances may be a few hundredths of an Å off its own minimum, or still the last one's. One k-point can split bonds that should be equal, by as much as 6% for a soft centre in a narrow gap, and so a splitting of that size doesn't show a real distortion. A guest's move off its site may be false too. Orbitals are Kohn–Sham ones at the supercell's one k-point, which misses the band edges, and count from that functional's own valence-band top with no correction for the cell's charge, so they aren't transition levels. The nearest atoms needn't all be bonded.", "host_band_edges_on_r²SCAN's_structure_with_the_mean_potentials_aligned": {"r²SCAN": {"valence_band_top_eV": 0.0, "conduction_band_bottom_eV": 0.39}, "HSE06": {"valence_band_top_eV": -0.14, "conduction_band_bottom_eV": 0.62}}, "host_static_permittivity_in_r²SCAN_principal_values": [17.6, 17.6, 17.6], "r²SCAN": {"moments_and_shares": "within VASP's atomic spheres", "by_charge": {"+1": {"nearest_atoms_Å": {"Ge": [1.87, 1.93, 1.93, 3.4]}, "largest_move_of_a_host_atom_Å": 0.77, "the_cell's_moment_μB": 1, "moment_on_the_guest_μB": 0.38, "highest_filled_orbital": {"eV": -0.39, "percent_on_the_guest": 1}, "lowest_empty_orbital": {"eV": 0.56, "percent_on_the_guest": 31}}, "0": {"nearest_atoms_Å": {"Ge": [1.88, 1.94, 1.94, 3.0]}, "largest_move_of_a_host_atom_Å": 0.59, "the_cell's_moment_μB": 0, "highest_filled_orbital": {"eV": -0.24, "percent_on_the_guest": 32}, "lowest_empty_orbital": {"eV": 0.85, "percent_on_the_guest": 3}}, "-1": {"nearest_atoms_Å": {"Ge": [1.91, 1.91, 1.92, 3.37]}, "largest_move_of_a_host_atom_Å": 1.11, "the_cell's_moment_μB": 1, "moment_on_the_guest_μB": 0.36, "highest_filled_orbital": {"eV": 0.06, "percent_on_the_guest": 4}, "lowest_empty_orbital": {"eV": 0.81, "percent_on_the_guest": 23}}}}, "HSE06": {"moments_and_shares": "Hirshfeld's and Voronoi's, in our DFT code", "by_charge": {"+1": {"nearest_atoms_Å": {"Ge": [1.87, 1.93, 1.93, 3.4]}, "largest_move_of_a_host_atom_Å": 0.77, "the_cell's_moment_μB": 1, "moment_on_the_guest_μB": 0.54, "highest_filled_orbital": {"eV": -0.47, "percent_on_the_guest": 1}, "lowest_empty_orbital": {"eV": 0.86, "percent_on_the_guest": 39}}, "0": {"nearest_atoms_Å": {"Ge": [1.86, 1.93, 1.94, 3.01]}, "largest_move_of_a_host_atom_Å": 0.59, "the_cell's_moment_μB": 0, "highest_filled_orbital": {"eV": -0.32, "percent_on_the_guest": 35}, "lowest_empty_orbital": {"eV": 1.19, "percent_on_the_guest": 4}}, "-1": {"nearest_atoms_Å": {"Ge": [1.9, 1.91, 1.92, 3.38]}, "largest_move_of_a_host_atom_Å": 1.1, "the_cell's_moment_μB": 1, "moment_on_the_guest_μB": 0.52, "highest_filled_orbital": {"eV": 0.0, "percent_on_the_guest": 4}, "lowest_empty_orbital": {"eV": 1.11, "percent_on_the_guest": 33}}}}, "DD-RSH-CAM": {"moments_and_shares": "Hirshfeld's and Voronoi's, in our DFT code", "by_charge": {"+1": {"nearest_atoms_Å": {"Ge": [1.87, 1.93, 1.93, 3.4]}, "largest_move_of_a_host_atom_Å": 0.76, "the_cell's_moment_μB": 1, "moment_on_the_guest_μB": 0.54, "highest_filled_orbital": {"eV": -0.43, "percent_on_the_guest": 1}, "lowest_empty_orbital": {"eV": 0.77, "percent_on_the_guest": 37}}, "0": {"nearest_atoms_Å": {"Ge": [1.87, 1.93, 1.93, 3.0]}, "largest_move_of_a_host_atom_Å": 0.59, "the_cell's_moment_μB": 0, "highest_filled_orbital": {"eV": -0.34, "percent_on_the_guest": 33}, "lowest_empty_orbital": {"eV": 1.07, "percent_on_the_guest": 4}}, "-1": {"nearest_atoms_Å": {"Ge": [1.9, 1.91, 1.92, 3.38]}, "largest_move_of_a_host_atom_Å": 1.11, "the_cell's_moment_μB": 1, "moment_on_the_guest_μB": 0.52, "highest_filled_orbital": {"eV": -0.01, "percent_on_the_guest": 4}, "lowest_empty_orbital": {"eV": 1.02, "percent_on_the_guest": 32}}}}}, "structure": {"host": {"relaxed_in": "r²SCAN", "relaxed_by": "our DFT code", "origin_choice": 2, "cell": {"a": 5.676}, "sites": [["Ge", "8a", 0.125, 0.125, 0.125]], "starting_structure": "a measured one from the Crystallography Open Database"}, "defect_in_r²SCAN": {"supercell_vectors_Å": [[8.515, -8.515, 0.0], [8.515, 0.0, 8.515], [0.0, -8.515, 8.515]], "the_16_nearest_atoms_from_the_guest_by_charge_Å": {"+1": [["Ge", 0.0, 0.01, -1.87], ["Ge", -1.3, 1.31, 0.59], ["Ge", 1.3, -1.3, 0.58], ["Ge", -0.07, -2.87, 1.82], ["Ge", 2.87, 0.07, 1.82], ["Ge", -2.87, -0.06, 1.82], ["Ge", 0.07, 2.88, 1.82], ["Ge", -1.56, -1.56, -2.76], ["Ge", 1.56, 1.58, -2.75], ["Ge", -1.46, -1.45, 3.25], ["Ge", 1.46, 1.46, 3.25], ["Ge", 2.73, -2.72, -1.06], ["Ge", -2.72, 2.73, -1.06], ["Ge", -2.84, -2.83, -1.09], ["Ge", 2.84, 2.85, -1.09], ["Ge", -1.42, -4.25, 0.31]], "0": [["Ge", 0.28, 0.22, -1.84], ["Ge", -0.88, 1.68, 0.4], ["Ge", 1.67, -0.9, 0.4], ["Ge", -2.49, 0.34, 1.63], ["Ge", 0.36, -2.52, 1.64], ["Ge", -1.06, -1.08, 3.02], ["Ge", -1.19, -1.23, -3.01], ["Ge", 0.47, 3.24, 1.62], ["Ge", 3.26, 0.44, 1.62], ["Ge", -2.44, -2.47, -1.29], ["Ge", 1.83, 1.81, -2.79], ["Ge", -3.84, -1.03, 0.11], ["Ge", -1.01, -3.87, 0.11], ["Ge", 1.86, 1.84, 3.07], ["Ge", -2.34, 3.11, -1.2], ["Ge", 3.12, -2.35, -1.21]], "-1": [["Ge", -1.28, 1.31, 0.52], ["Ge", 0.52, -0.53, -1.77], ["Ge", 1.22, -1.18, 0.89], ["Ge", 1.43, 1.52, -2.65], ["Ge", -1.51, -1.42, -2.68], ["Ge", -2.86, 0.03, 1.85], ["Ge", 0.0, 2.88, 1.86], ["Ge", -0.14, -2.84, 1.99], ["Ge", 2.87, 0.17, 2.0], ["Ge", 2.39, -2.36, -1.04], ["Ge", -1.55, -1.39, 3.37], ["Ge", 1.42, 1.57, 3.38], ["Ge", -2.76, 2.78, -0.89], ["Ge", -2.84, -2.74, -1.07], ["Ge", 2.76, 2.86, -1.06], ["Ge", -1.46, -4.16, 0.38]]}}}, "notes": {"on all the methods": ["Charges from +4 to −2 were calculated, in a supercell of 54 atoms whose images lie 12.0 Å apart. There, at one mean-value k-point, away from Γ, VASP relaxed 86 defect structures with PBEsol, and then, with r²SCAN, the best at each charge that the defect held. A relaxation stops, often at its first step in the second functional, once it is predicted to gain under 4 meV more in the first or 8 meV in the second (16 after its first step), and that gain is counted. One that runs out of steps may have up to 50 meV left. The size correction (after Kumagai and Oba) uses a static permittivity of 17.6. Across a direct gap of only 0.35 eV that permittivity may be too large, and so the correction too small. Of the structures in PBEsol, 48 began from random places, at charges of +1, 0, −1 and −2, and three of these came to no usable end. Where PBEsol left other forms near the best there, the lowest few were relaxed in r²SCAN too. Last, ten in PBEsol began from the best structure of a nearby charge. That stage found no clearly lower state that is counted. Since the first supercell's size can decide between close structures, one more of them, at a charge of 0, was relaxed in r²SCAN in a larger one too. No clearly lower state came of that. After all that, one more structure was supplied, since other runs of ours suggested a lower state or a further stable charge. At −2 there was one from a separate search of ours for the same defect, in r²SCAN and HSE06, whose moves of the atoms were copied from a wider supercell. That one was relaxed in r²SCAN in the first supercell and, if it was sound there, in the larger one, which decides. That lowered r²SCAN's own state by 0.28 eV at −2. No such find was supplied at other charges, whose changes in the larger supercell stay as they were.", "But for what was supplied, only its likeliest places and some random ones were calculated, so a lower one may have been missed.", "A guest that takes a host atom's site, and leaves that atom between the others, can count as this defect too, but the search often misses such forms. The values aren't compared with those of the two as separate defects, which may cost less.", "Only the nearest neighbours are listed, so longer bonds may be left out.", "Every value leaves out spin–orbit coupling, which in r²SCAN narrows the host's gap by 0.09 eV (26%).", "The host was relaxed with its symmetry kept. On a coarser k-mesh that both codes took, VASP's gap with the supercell's PAW files differs from our DFT code's in HSE06 by −0.033 eV (−4.3%), and in DD-RSH-CAM by −0.028 eV (−4.0%).", "DD-RSH-CAM's share of exact exchange comes from the electronic permittivity in r²SCAN, and wasn't made self-consistent. Fitted to the screening in the random-phase approximation on r²SCAN's bands, its inverse range is 1.20 Å⁻¹.", "On r²SCAN's lattice Ge's conduction-band bottom lies at Γ in r²SCAN, and in HSE06 the valleys at Γ and L are level to within 0.01 eV. A shallow donor's estimate takes the mass at Γ, which is much lighter, so it is too shallow.", "The search can still miss a lower structure. In 91 settled defects of a random sample, twelve further random starting structures at each charge that they held lowered the least energy at some Fermi level by over 0.1 eV in 11, in r²SCAN's first supercell. The median of those falls was 0.4 eV (17% of the gap), and the largest 1.9 eV. Counting unstable charges too, 27 of 424 states fell by over 0.1 eV. This record's values include no such further random structures.", "To scale any error here, 0.1 eV is 13% of this crystal's gap in HSE06. The tests and other runs of ours that the methods' notes cite mostly used earlier builds of the programs."], "on r²SCAN": ["Aligned by the mean electrostatic potential, HSE06's valence-band top lies 0.14 eV below r²SCAN's, and its conduction-band bottom 0.23 eV above r²SCAN's, whose gap is 0.39 eV with the supercell's settings. Unless it is said below, a deep level stays put while those edges move, so its depth changes by that edge's shift.", "With r²SCAN, VASP also relaxed the states that are stable or nearly so in a larger supercell, of 128 atoms whose images lie 16.1 Å apart, and corrected them likewise. That changed their energies by +0.17 eV at +1, +0.21 eV at 0, +0.14 eV at −1 and −0.17 eV at −2. In that cell they and the perfect crystal were last relaxed with four k-points in place of one, which by itself changed their energies by up to 0.30 eV. The results include those changes, while the structures and the relaxation that follows a capture are the first cell's. Any other charge takes the change of the nearest one that was repeated. Counting from the valence-band top, the first cell alone gave (+1/0) at 0.31 eV; (0/−1) at 0.51 eV. A still larger cell might move the formation energy by up to as much again, either way.", "Where one more hole or electron leaves the structure and the other spins much as they were, the number of such carriers that are taken to move with their band edge grows by at most one, and beyond the stable charges it doesn't fall. ", "At a charge of +1, with one unpaired electron and 61% of the atoms' spin on one C, it has 3 Ge at 1.87 to 1.93 Å, and one Ge atom has moved 0.8 Å away from it. At a charge of 0, it has 3 Ge at 1.88 to 1.94 Å. At a charge of −1, with one unpaired electron and 60% of the atoms' spin on one C, it has 3 Ge at 1.91 Å, and one Ge atom has moved 1.1 Å away from it.", "At a charge of +1 the defect can capture an electron from the conduction-band bottom, which frees 0.41 eV. The atoms then move, by 4.2 amu^½ Å in mass-weighted distance, and give 0.18 eV to phonons. By the forces that set off that motion, the phonons' mean energy is 27 meV. Any error in HSE06's gap passes into these energies. In our tests of an earlier version of this method in GaN, emission peaks were 0.15 to 0.9 eV too low, or 4 to 26% of its gap. In r²SCAN a larger supercell with four k-points makes the relaxation energy 39% lower. With those four the defect's level is a partly filled band, which can hide a real Jahn–Teller distortion, so that cell's value may itself be too low. Neither cell's value is known to be right. This capture's own is the first cell's, so it and the distance, Huang–Rhys factor, barrier and emission that go with it can't be trusted. The zero-phonon line doesn't depend on it.", "At a charge of +2, where it isn't stable, the last carriers may be the band's own, which only so small a cell holds near the defect. The charge 0 is stable by only 0.04 eV, which is within this method's error, so it may not be stable at all.", "The chemical potentials rest on energies at 0 K in r²SCAN, by our DFT code, of the elements, the host and any competing phases, each relaxed within its symmetry and searched for lower magnetic states in small cells. Those phases were picked from lists of known and predicted crystals by earlier calculations and learned potentials' estimates, so one may have been missed. Unmeasured cells that seem to be only the host with a little of the guest weren't counted."], "on HSE06": ["Our DFT code then relaxed the perfect cell and six of the defect's structures in HSE06, on the same lattice. The perfect cell's atoms hardly moved. The valence-band top is the perfect cell's highest level, moved by HSE06's step from its k-point to the true top, and the gap of 0.8 eV is HSE06's by our DFT code.", "At each structure's end our DFT code searched for a lower electronic state, with the net spin free. The atoms were held in that search, so it can miss a state that is lower only once they have moved. At a charge of +2 it found a state 0.03 eV lower, with a net moment of 2.0 μB, which isn't counted, since a carrier is in a band or a wide orbital there, which gains too much by exchange with itself in so small a cell.", "Last, this hybrid relaxed the defect straight from each supplied structure. At −2 that gave the state that counts, whose gain on relaxing is from there.", "With r²SCAN, VASP also relaxed the states that are stable or nearly so in a larger supercell, of 128 atoms whose images lie 16.1 Å apart, and corrected them likewise. That changed their energies by +0.17 eV at +1, +0.21 eV at 0, +0.14 eV at −1 and −0.17 eV at −2. In that cell they and the perfect crystal were last relaxed with four k-points in place of one, which by itself changed their energies by up to 0.30 eV. HSE06 wasn't run in that cell, and its energies at those charges are given the same changes. Any other charge takes the change of the nearest one that was repeated.", "As the Fermi level rises through the gap, the defect's charge goes from +1 to 0, then −1. (+1/0) lies 0.35 eV above the valence-band top and 0.41 eV below the conduction-band bottom. (0/−1) lies 0.51 eV above the valence-band top and 0.25 eV below the conduction-band bottom.", "Counting from the valence-band top, the study from r²SCAN's energies, in the same gap, has (+1/0) at 0.35 eV; (0/−1) at 0.43 eV.", "At a charge of +1, with one unpaired electron and 54% of the atoms' spin on one C, it has 3 Ge at 1.87 to 1.93 Å, and one Ge atom has moved 0.8 Å away from it. At a charge of 0, it has 3 Ge at 1.86 to 1.94 Å. At a charge of −1, with one unpaired electron and 52% of the atoms' spin on one C, it has 3 Ge at 1.91 Å, and one Ge atom has moved 1.1 Å away from it.", "The defect's own relaxation in HSE06 gained 0.05 eV at +2, 0.01 eV at +1, 0.02 eV at 0, 0.01 eV at −1 and 0.14 eV at −2.", "At a charge of +1 the defect can capture an electron from the conduction-band bottom, which frees 0.41 eV. The atoms then move, by 4.1 amu^½ Å in mass-weighted distance, and give 0.19 eV to phonons. By the forces that set off that motion, the phonons' mean energy is 31 meV. Any error in HSE06's gap passes into these energies. This hybrid's light, as it's calculated here, wasn't checked against measurement. In r²SCAN a larger supercell with four k-points makes the relaxation energy 39% lower. With those four the defect's level is a partly filled band, which can hide a real Jahn–Teller distortion, so that cell's value may itself be too low. Neither cell's value is known to be right. This capture's own is the first cell's, so it and the distance, Huang–Rhys factor, barrier and emission that go with it can't be trusted. The zero-phonon line doesn't depend on it.", "The charge 0 is stable by only 0.08 eV, which is within this method's error, so it may not be stable at all."], "on DD-RSH-CAM": ["Our DFT code then relaxed the perfect cell and six of the defect's structures in DD-RSH-CAM, on the same lattice. The perfect cell's atoms hardly moved. The valence-band top is the perfect cell's highest level, moved by DD-RSH-CAM's step from its k-point to the true top, and the gap of 0.7 eV is DD-RSH-CAM's by our DFT code. DD-RSH-CAM's share of exact exchange falls from 100% at short range to 6% at long range, which is the inverse of the crystal's electronic permittivity, and is half way between at 0.4 Å.", "At each structure's end our DFT code searched for a lower electronic state, with the net spin free. The atoms were held in that search, so it can miss a state that is lower only once they have moved. At a charge of +2 it found a state 0.11 eV lower, with a net moment of 0.0 μB, which isn't counted, since a carrier is in a band or a wide orbital there, which gains too much by exchange with itself in so small a cell.", "Last, this hybrid relaxed the defect straight from each supplied structure. At −2 that gave the state that counts, whose gain on relaxing is from there.", "With r²SCAN, VASP also relaxed the states that are stable or nearly so in a larger supercell, of 128 atoms whose images lie 16.1 Å apart, and corrected them likewise. That changed their energies by +0.17 eV at +1, +0.21 eV at 0, +0.14 eV at −1 and −0.17 eV at −2. In that cell they and the perfect crystal were last relaxed with four k-points in place of one, which by itself changed their energies by up to 0.30 eV. DD-RSH-CAM wasn't run in that cell, and its energies at those charges are given the same changes. Any other charge takes the change of the nearest one that was repeated.", "As the Fermi level rises through the gap, the defect's charge goes from +1 to 0, then −1. (+1/0) lies 0.27 eV above the valence-band top and 0.44 eV below the conduction-band bottom. (0/−1) lies 0.41 eV above the valence-band top and 0.31 eV below the conduction-band bottom.", "Counting from the valence-band top, the study from r²SCAN's energies, in HSE06's gap of 0.8 eV, has (+1/0) at 0.35 eV; (0/−1) at 0.43 eV. That puts (+1/0) 0.41 eV and (0/−1) 0.32 eV below HSE06's conduction-band bottom.", "At a charge of +1, with one unpaired electron and 54% of the atoms' spin on one C, it has 3 Ge at 1.87 to 1.93 Å, and one Ge atom has moved 0.8 Å away from it. At a charge of 0, it has 3 Ge at 1.87 to 1.93 Å. At a charge of −1, with one unpaired electron and 52% of the atoms' spin on one C, it has 3 Ge at 1.91 Å, and one Ge atom has moved 1.1 Å away from it.", "The defect's own relaxation in DD-RSH-CAM gained 0.03 eV at +2, 0.01 eV at +1, 0.01 eV at 0, 0.01 eV at −1 and 0.15 eV at −2.", "At a charge of −1 the defect can capture a hole from the valence-band top, which frees 0.41 eV. The atoms then move, by 9.9 amu^½ Å in mass-weighted distance, and give 0.44 eV to phonons, which is more than that, so it gives off no light. Any error in DD-RSH-CAM's gap passes into these energies. So this capture's relaxation probably includes a step from one well to another, which one pair of parabolas doesn't describe, and no phonon energy, Huang–Rhys factor, barrier or width is given. This hybrid's light, as it's calculated here, wasn't checked against measurement.", "The charge 0 is stable by only 0.07 eV, which is within this method's error, so it may not be stable at all."]}, "run_times": ["HSE06 single point, with a search for lower states, in our DFT code, 2 runs (54 to 55 atoms): 9 to 15 s each on one H200.", "HSE06 relaxation, with a search for lower states, in our DFT code, 4 runs (54 to 55 atoms): 11 to 19 s each on one H100.", "HSE06 band edges of the host in our DFT code (2 atoms): 6 s on 16 vCPUs (AMD EPYC).", "HSE06 relaxation, with a search for lower states, in our DFT code, 3 runs (55 atoms): 19 to 25 s each on one H200.", "DD-RSH-CAM single point, with a search for lower states, in our DFT code, 2 runs (54 to 55 atoms): 14 to 20 s each on one H200.", "DD-RSH-CAM relaxation, with a search for lower states, in our DFT code, 5 runs (54 to 55 atoms): 14 to 36 s each on one H200.", "DD-RSH-CAM band edges of the host in our DFT code (2 atoms): 6 s on 16 vCPUs (AMD EPYC).", "DD-RSH-CAM relaxation, with a search for lower states, in our DFT code, 2 runs (55 atoms): 21 to 43 s each on one H100.", "HSE06 single point of a reference in our DFT code (4 atoms): 16 s on 8 vCPUs (AMD EPYC).", "r²SCAN single point, with a search for lower states, in our DFT code, 4 runs (54 to 55 atoms): 60 to 89 s each on 8 vCPUs (AMD EPYC, Intel Xeon).", "r²SCAN single point of a reference in our DFT code (4 atoms): 4 s on 8 vCPUs (AMD EPYC).", "G₀W₀ of the host in our DFT code (2 atoms): 12 s on 16 vCPUs (AMD EPYC).", "G₀W₀ of a doped supercell in our DFT code (55 atoms): 92 s on 16 vCPUs (AMD EPYC)."]}